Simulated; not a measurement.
{"formula": "YAl3N4", "space_group": "Cm", "property": "a dopant's or impurity's charge states, levels and formation energy", "of": {"defect": "interstitial Li"}, "series": ["Guests between the atoms in YAl3N4 (Cm)", "Li between the atoms in different crystals"], "results": {"r²SCAN": {"method": {"name": "r²SCAN supercell at one k-point, searched from several starting structures in PBEsol, with more supplied afterwards, corrected for its size, and set against HSE06's band edges, with the energies of the states that are stable or nearly so from a larger supercell of 144 atoms", "program": "VASP 6.6.1 for the supercells and the alignment of the band edges, and our DFT code for the host's permittivities, gap in HSE06 and competing phases, with our own scripts for the search, the relaxations and the size correction", "known_error": "As it's run here, against 10 measured levels of interstitials (all in Si or Ge), this method was 0.08 eV off on average, or 7% of the gap (18% at worst), where guessing mid-gap is 27% off. Any that it didn't find in the gap (2) count as at its edge. That passed our mark. The tests of the method as it's run here weren't blind: the calculation, and our rules for which values count, were refined after results on those cases had been seen, though nothing was fitted to them. Formation energies were checked only for 8 interstitial 3d metals in Si, and were 0.43 eV (16%) from measured ones on average, and mostly too low.", "formation_energies": "They are VASP's, all shifted by under 0.01 eV, which is our DFT code's difference from it on single points at a charge of +1, each with its own elements. That is because VASP's PAW files here are lighter."}, "values": {"host_band_gap_in_HSE06_eV": 3.71, "stable_charges": [1, 0], "transition_levels": [{"charges": "+1/0", "rests_on": "a hydrogen-like model with r²SCAN's band mass", "above_valence_band_eV": 3.67, "below_conduction_band_eV": 0.04, "kind": "shallow donor"}], "formation_energy_with_fermi_level_at_valence_band_top_eV": {"+1": -2.79, "0": 0.88, "-1": 5.07}, "formation_energy_with_fermi_level_in_mid_gap_eV": -0.94, "growth_for_these_energies": {"favours_the_defect": "most", "chemical_potentials_from_elements_at_0_K_eV": {"Li": 0.0}, "in_equilibrium_with": ["elemental Li"]}}, "bader_charges": {"method": "Bader's partition of r²SCAN's density in our DFT code, on VASP's structures and spins, in units of e. They are usually much smaller than formal charges.", "by_the_cell's_charge": {"+1": {"guest": 0.86, "nearest_neighbours": [{"element": "N", "count": 4, "mean_charge": -2.37, "in_the_perfect_crystal": -2.3}]}}}, "second_code": {"method": "Our DFT code repeated the stable states in r²SCAN as single points on VASP's structures and spins, with its own PAW files and its own energies of the elements. It then searched each for a lower electronic state, with the spin free and the atoms held. The structures, the band edges, any change in a larger supercell and any hydrogen-like estimate are taken from the first calculation, so those aren't checked.", "formation_energy_from_the_elements_in_mid_gap": {"VASP_eV": -0.94, "dft_eV": -0.94, "difference_as_percent": 0.3}, "search_by_charge": {"+1": "It found no state more than 0.05 eV lower."}}}, "HSE06": {"method": {"name": "HSE06 supercell at one k-point, with the atoms relaxed from where r²SCAN left them after a search in PBEsol, and from the structures that were supplied afterwards, and corrected for its size, with r²SCAN's changes of energy in a larger supercell of 144 atoms", "program": "Our DFT code, after the semilocal runs in VASP 6.6.1, with our own scripts for the search, the relaxations and the size correction", "known_error": "As it's run here, against 9 measured levels of interstitials (all in Si or Ge), this method was 0.13 eV off on average, or 12% of the gap (28% at worst), where guessing mid-gap is 26% off. Any that it didn't find in the gap (2) count as at its edge. That missed our pass mark, since it lacked over a fifth of the levels. It gave no value for 1 more. The tests of the method as it's run here weren't blind: the calculation, and our rules for which values count, were refined after results on those cases had been seen, though nothing was fitted to them."}, "values": {"host_band_gap_eV": 3.73, "stable_charges": [1, 0], "transition_levels": [{"charges": "+1/0", "rests_on": "a hydrogen-like model with r²SCAN's band mass", "above_valence_band_eV": 3.69, "below_conduction_band_eV": 0.04, "kind": "shallow donor"}]}}, "DD-RSH-CAM": {"method": {"name": "DD-RSH-CAM supercell at one k-point, with the atoms relaxed from where r²SCAN left them after a search in PBEsol, and from the structures that were supplied afterwards, and corrected for its size, with r²SCAN's changes of energy in a larger supercell of 144 atoms", "program": "Our DFT code, after the semilocal runs in VASP 6.6.1, with our own scripts for the search, the relaxations and the size correction", "known_error": "As it's run here, against 9 measured levels of interstitials (all in Si or Ge), this method was 0.23 eV off on average, or 20% of the gap (54% at worst), and mostly too high, where guessing mid-gap is 26% off. Any that it didn't find in the gap (2) count as at its edge. That missed our pass mark, since it lacked over a fifth of the levels. It gave no value for 1 more. The tests of the method as it's run here weren't blind: the calculation, and our rules for which values count, were refined after results on those cases had been seen, though nothing was fitted to them."}, "values": {"host_band_gap_eV": 4.26, "stable_charges": [1, 0], "transition_levels": [{"charges": "+1/0", "rests_on": "a hydrogen-like model with r²SCAN's band mass", "above_valence_band_eV": 4.22, "below_conduction_band_eV": 0.04, "kind": "shallow donor"}]}}}, "agreement": "The functionals r²SCAN, HSE06 and DD-RSH-CAM agree that this defect can turn positive (a donor level), and that it is stable at a charge of +1 and 0. A level counts here however deep it is, and needn't dope the crystal. The one level that can be compared is (+1/0): r²SCAN, HSE06 and DD-RSH-CAM make it shallow by the same hydrogen-like model, and differ by under 1% of the gap. These results aren't independent: they share the structures that were supplied, the hybrids otherwise start from r²SCAN's structures and spins, or from each other's, and try no other charge, and r²SCAN takes HSE06's band edges.", "formation_energy_from_the_elements_in_mid_gap": {"about": "The guest comes from its element at 0 K, and any atom that it replaces returns to its own, so no compound limits their chemical potentials. The Fermi level is in the middle of HSE06's gap, and each method has its own lowest charge there. The elements have r²SCAN's structures and magnetic orders in each method, but for weak moments and moves worth under 0.05 eV, and any change that r²SCAN found in a larger supercell is added in each. Unless it's noted otherwise, the r²SCAN and rev-vdW-DF2 values are VASP's, shifted by our DFT code's difference from it on single points in r²SCAN. The HSE06 value comes from the same code and supercells as its levels, with no dispersion forces. The rev-vdW-DF2 value comes from single points in VASP on r²SCAN's structures and spins, at each charge within 0.5 eV of the lowest in r²SCAN. HSE06's and rev-vdW-DF2's formation energies haven't been checked against measurements.", "r²SCAN": {"program": "VASP, shifted towards our DFT code", "charge": 1, "energy_eV": -0.94}, "HSE06": {"program": "our DFT code", "charge": 1, "energy_eV": -1.01, "by_charge_with_fermi_level_at_valence_band_top_eV": {"+1": -2.88}}, "rev-vdW-DF2": {"program": "VASP, shifted towards our DFT code", "charge": 1, "energy_eV": -0.41}, "agreement": {"on_the_sign": "they agree", "spread_eV": 0.6, "spread_as_percent_of_the_mean_size": 76}}, "explaining_quantities": {"about": "These are for the first supercell, and the charges that came out stable, except those whose energy is only an estimate. Each functional relaxes from the last one's structure, and stops once it's predicted to gain under 8 meV more (16 in r²SCAN, after its first step), so distances may be a few hundredths of an Å off its own minimum, or still the last one's. One k-point can split bonds that should be equal, by as much as 6% for a soft centre in a narrow gap, and so a splitting of that size doesn't show a real distortion. A guest's move off its site may be false too. Orbitals are Kohn–Sham ones at the supercell's one k-point, which misses the band edges, and count from that functional's own valence-band top with no correction for the cell's charge, so they aren't transition levels. The nearest atoms needn't all be bonded.", "host_band_edges_on_r²SCAN's_structure_with_the_mean_potentials_aligned": {"r²SCAN": {"valence_band_top_eV": 0.0, "conduction_band_bottom_eV": 2.99}, "HSE06": {"valence_band_top_eV": -0.67, "conduction_band_bottom_eV": 3.04}}, "host_static_permittivity_in_r²SCAN_principal_values": [9.7, 9.8, 11.6], "r²SCAN": {"moments_and_shares": "within VASP's atomic spheres", "by_charge": {"+1": {"nearest_atoms_Å": {"N": [1.88, 1.93, 1.93, 2.26]}, "largest_move_of_a_host_atom_Å": 1.96, "the_cell's_moment_μB": 0, "highest_filled_orbital": {"eV": 0.25, "percent_on_the_guest": 3}, "lowest_empty_orbital": {"eV": 3.65, "percent_on_the_guest": 0}}}}, "HSE06": {"moments_and_shares": "Hirshfeld's and Voronoi's, in our DFT code", "by_charge": {"+1": {"nearest_atoms_Å": {"N": [1.88, 1.93, 1.93, 2.26]}, "largest_move_of_a_host_atom_Å": 1.96, "the_cell's_moment_μB": 0, "highest_filled_orbital": {"eV": 0.25, "percent_on_the_guest": 3}, "lowest_empty_orbital": {"eV": 4.43, "percent_on_the_guest": 0}}}}, "DD-RSH-CAM": {"moments_and_shares": "Hirshfeld's and Voronoi's, in our DFT code", "by_charge": {"+1": {"nearest_atoms_Å": {"N": [1.88, 1.93, 1.94, 2.26]}, "largest_move_of_a_host_atom_Å": 1.96, "the_cell's_moment_μB": 0, "highest_filled_orbital": {"eV": 0.26, "percent_on_the_guest": 3}, "lowest_empty_orbital": {"eV": 5.05, "percent_on_the_guest": 0}}}}}, "structure": {"host": {"relaxed_in": "r²SCAN", "relaxed_by": "our DFT code", "cell": {"a": 11.845, "b": 3.271, "c": 5.736, "beta": 118.34}, "sites": [["Y", "2a", 0, 0, 0], ["Al", "2a", 0.2359, 0, 0.8852], ["Al", "2a", 0.4979, 0, 0.4855], ["Al", "2a", 0.7508, 0, 0.414], ["N", "2a", 0.053, 0, 0.6809], ["N", "2a", 0.3036, 0, 0.2896], ["N", "2a", 0.5731, 0, 0.2669], ["N", "2a", 0.7878, 0, 0.784]], "starting_structure": "an ordered model of a disordered alloy, made by putting other elements into a structure from the Materials Project or the Crystallography Open Database and relaxing it with the learned potential PET-OMat"}, "defect_in_r²SCAN": {"supercell_vectors_Å": [[0.0, -9.812, 0.0], [9.133, 0.0, 5.029], [-8.634, -4.906, 5.067]], "the_16_nearest_atoms_from_the_guest_by_charge_Å": {"+1": [["N", 0.56, 0.0, -1.8], ["N", -0.65, -1.46, 1.08], ["N", -0.65, 1.46, 1.08], ["N", 1.99, 0.0, 1.07], ["Al", 2.24, 0.0, -0.99], ["Al", 1.13, -1.63, 1.69], ["Al", 1.13, 1.63, 1.69], ["Y", -2.48, 0.0, 0.87], ["N", -2.9, 0.0, -1.33], ["Al", 0.42, 1.59, -2.77], ["Al", 0.42, -1.6, -2.77], ["Y", -0.98, 3.13, -0.24], ["Y", -0.98, -3.13, -0.24], ["Al", -1.27, -1.72, 2.76], ["Al", -1.27, 1.72, 2.76], ["N", 0.53, 3.26, -1.82]]}}}, "notes": {"on all the methods": ["Charges from +1 to −1 were calculated, in a supercell of 72 atoms whose images lie 9.8 Å apart. There, at one mean-value k-point, away from Γ, VASP relaxed 83 defect structures with PBEsol, and then, with r²SCAN, the best at each charge that the defect held. A relaxation stops, often at its first step in the second functional, once it is predicted to gain under 4 meV more in the first or 8 meV in the second (16 after its first step), and that gain is counted. One that runs out of steps may have up to 50 meV left. The size correction (after Kumagai and Oba) uses a static permittivity of 9.7 to 11.6 by axis. Of the structures in PBEsol, 48 began from random places, at charges of +1 and −1, and twelve of these came to no usable end. An earlier best structure at each such charge was also relaxed further in PBEsol, towards a tolerance of 0.2 meV. Where PBEsol left other forms near the best there, the lowest few were relaxed in r²SCAN too. That stage found no clearly lower state that is counted. After all that, two more structures were supplied, since other runs of ours suggested a lower state or a further stable charge. At +1 and −1 there were two that we had reached by relaxations, at this charge or others, from a structure that our searches by DFT had found for another guest in this crystal. Each was relaxed in r²SCAN in the first supercell and, if it was sound there, in the larger one, which decides. That lowered r²SCAN's own state by 0.57 eV at +1 and 0.43 eV at −1. Each form that we had reached so was also tried in PBEsol at any nearby charge where it seemed promising, and only the best were supplied.", "At a charge of +1, it has 4 N at 1.88 to 2.26 Å, and one Y atom has moved 2.0 Å away from it.", "No search was made for a distortion that traps its electron on the host's atoms, and one so light is taken to stay free.", "But for what was supplied, only its likeliest places and some random ones were calculated, so a lower one may have been missed.", "A guest that takes a host atom's site, and leaves that atom between the others, can count as this defect too, but the search often misses such forms. The values aren't compared with those of the two as separate defects, which may cost less.", "At a charge of +1 it has pushed one Y so far that it may have taken that atom's site, and left that atom as the interstitial. The two may then cost less apart.", "Only the nearest neighbours are listed, so longer bonds may be left out.", "Every value leaves out spin–orbit coupling, which in r²SCAN hardly changes the host's gap.", "The host was relaxed with its symmetry kept. On a coarser k-mesh that both codes took, VASP's gap with the supercell's PAW files differs from our DFT code's in HSE06 by −0.021 eV (−0.6%), and in DD-RSH-CAM by −0.032 eV (−0.8%).", "DD-RSH-CAM's share of exact exchange comes from the electronic permittivity in r²SCAN, and wasn't made self-consistent. Fitted to the screening in the random-phase approximation on r²SCAN's bands, its inverse range is 1.39 Å⁻¹.", "The search can still miss a lower structure. In 91 settled defects of a random sample, twelve further random starting structures at each charge that they held lowered the least energy at some Fermi level by over 0.1 eV in 11, in r²SCAN's first supercell. The median of those falls was 0.4 eV (17% of the gap), and the largest 1.9 eV. Counting unstable charges too, 27 of 424 states fell by over 0.1 eV. This record's search had one more round than was tested there, and how often that still misses a structure wasn't measured.", "To scale any error here, 0.1 eV is 2.7% of this crystal's gap in HSE06. The tests and other runs of ours that the methods' notes cite mostly used earlier builds of the programs."], "on r²SCAN": ["Aligned by the mean electrostatic potential, HSE06's valence-band top lies 0.67 eV below r²SCAN's, and its conduction-band bottom 0.05 eV above r²SCAN's, whose gap is 2.99 eV with the supercell's settings. Unless it is said below, a deep level stays put while those edges move, so its depth changes by that edge's shift.", "With r²SCAN, VASP also relaxed the states that are stable or nearly so in a larger supercell, of 144 atoms whose images lie 12.4 Å apart, and corrected them likewise. That changed their energies by +0.18 eV at +1 and +0.15 eV at −1. The results include those changes, while the structures are the first cell's. Any other charge takes the change of the nearest one that was repeated. Counting from the valence-band top, the first cell alone gave (+1/0) shallow, about 0.037 eV from the conduction-band bottom by a hydrogen-like model. A still larger cell might move the formation energy by up to as much again, either way.", "The level (+1/0) is shallow: no deeper state of its electron was found by a search that began in PBEsol, and a hydrogen-like model with a calculated band mass of 0.29 free-electron masses binds it by roughly 0.037 eV. No negative state was found to be stable in the gap (though the crossing (+1/−1) lies only 0.22 eV inside the conduction band).", "At a charge of −1 it or the atoms near it can rearrange, but the best such structure that was found misses being stable by 0.48 eV where it comes nearest: it has 3 N at 1.86 to 1.96 Å, and one Y atom has moved 2.2 Å away from it.", "With the Fermi level less than 2.79 eV above the valence-band top its energy is below zero, so it would form until it had pushed the Fermi level back.", "HSE06 often makes so wide a gap too narrow, by a few tenths of an eV or, in the widest, by over 2 eV, so levels may lie further from one edge or both than is given, and one just inside the true gap may be missed. The edges' error also passes into the formation energies of charged states, and of those with a shallow or localised carrier.", "The chemical potentials rest on energies at 0 K in r²SCAN, by our DFT code, of the elements, the host and any competing phases, each relaxed within its symmetry and searched for lower magnetic states in small cells. Those phases were picked from lists of known and predicted crystals by earlier calculations and learned potentials' estimates, so one may have been missed. Unmeasured cells that seem to be only the host with a little of the guest weren't counted."], "on HSE06": ["Our DFT code then relaxed the perfect cell and five of the defect's structures in HSE06, on the same lattice. The perfect cell's atoms moved by up to 0.01 Å, which gained 0.02 eV, and the defect's structures were given the same moves beforehand. The valence-band top and the gap of 3.73 eV are HSE06's by our DFT code for the crystal's own cell, whose atoms were relaxed likewise, but on a k-mesh and with its symmetry kept. That widened the gap by 0.02 eV.", "At each structure's end our DFT code searched for a lower electronic state, with the net spin free. The atoms were held in that search, so it can miss a state that is lower only once they have moved. For the states that count it found none more than 0.03 eV lower.", "Last, this hybrid relaxed the defect straight from each supplied structure. At +1 and −1 that gave the state that counts, whose gain on relaxing is from there.", "With r²SCAN, VASP also relaxed the states that are stable or nearly so in a larger supercell, of 144 atoms whose images lie 12.4 Å apart, and corrected them likewise. That changed their energies by +0.18 eV at +1 and +0.15 eV at −1. HSE06 wasn't run in that cell, and its energies at those charges are given the same changes. Any other charge takes the change of the nearest one that was repeated.", "As the Fermi level rises through the gap, the defect's charge goes from +1 to 0. (+1/0) is shallow: no deeper state of its electron was found, and a hydrogen-like model with a calculated band mass of 0.29 free-electron masses binds it by roughly 0.037 eV. No negative state was found to be stable in the gap (though the crossing (+1/−1) lies only 0.17 eV inside the conduction band).", "Counting from the valence-band top, the study from r²SCAN's energies, in HSE06's gap of 3.71 eV on r²SCAN's structure, has (+1/0) shallow, about 0.037 eV from the conduction-band bottom by a hydrogen-like model.", "The defect's own relaxation in HSE06 gained 0.01 eV at +1, 0.26 eV at 0 and 0.02 eV at −1.", "A shallow level's depth isn't the hybrid's own, since the model takes the mass and permittivity that the study in r²SCAN used. HSE06 often makes so wide a gap too narrow, by a few tenths of an eV or, in the widest, by over 2 eV, so levels may lie further from one edge or both than is given, and one just inside the true gap may be missed."], "on DD-RSH-CAM": ["Our DFT code then relaxed the perfect cell and five of the defect's structures in DD-RSH-CAM, on the same lattice. The perfect cell's atoms moved by up to 0.01 Å, which gained 0.03 eV, and the defect's structures were given the same moves beforehand. The valence-band top and the gap of 4.26 eV are DD-RSH-CAM's by our DFT code for the crystal's own cell, whose atoms were relaxed likewise, but on a k-mesh and with its symmetry kept. That widened the gap by 0.04 eV. DD-RSH-CAM's share of exact exchange falls from 100% at short range to 20% at long range, which is the inverse of the crystal's electronic permittivity, and is half way between at 0.3 Å.", "At each structure's end our DFT code searched for a lower electronic state, with the net spin free. The atoms were held in that search, so it can miss a state that is lower only once they have moved. For the states that count it found none more than 0.03 eV lower.", "Last, this hybrid relaxed the defect straight from each supplied structure. At +1 and −1 that gave the state that counts, whose gain on relaxing is from there.", "With r²SCAN, VASP also relaxed the states that are stable or nearly so in a larger supercell, of 144 atoms whose images lie 12.4 Å apart, and corrected them likewise. That changed their energies by +0.18 eV at +1 and +0.15 eV at −1. DD-RSH-CAM wasn't run in that cell, and its energies at those charges are given the same changes. Any other charge takes the change of the nearest one that was repeated.", "As the Fermi level rises through the gap, the defect's charge goes from +1 to 0. (+1/0) is shallow: no deeper state of its electron was found, and a hydrogen-like model with a calculated band mass of 0.29 free-electron masses binds it by roughly 0.037 eV. No negative state was found to be stable in the gap (though the crossing (+1/−1) lies only 0.10 eV inside the conduction band).", "Counting from the valence-band top, the study from r²SCAN's energies, in HSE06's gap of 3.7 eV, has (+1/0) shallow, about 0.037 eV from the conduction-band bottom by a hydrogen-like model.", "The defect's own relaxation in DD-RSH-CAM gained 0.02 eV at +1, 0.23 eV at 0 and 0.04 eV at −1.", "A shallow level's depth isn't the hybrid's own, since the model takes the mass and permittivity that the study in r²SCAN used."]}, "run_times": ["HSE06 single point, with a search for lower states, in our DFT code (72 atoms): 341 s on 8 vCPUs (Intel Xeon).", "HSE06 relaxation, with a search for lower states, in our DFT code, 4 runs (72 to 73 atoms): 165 to 1,925 s each on 8 vCPUs (AMD EPYC, Intel Xeon).", "HSE06 band edges of the host in our DFT code (8 atoms): 15 s on 16 vCPUs (AMD EPYC).", "HSE06 relaxation of the host's own cell in our DFT code (8 atoms): 34 s on 8 vCPUs (AMD EPYC).", "HSE06 band edges of the host in our DFT code (8 atoms): 35 s on 8 vCPUs (Intel Xeon).", "DD-RSH-CAM single point, with a search for lower states, in our DFT code (72 atoms): 455 s on 8 vCPUs (Intel Xeon).", "DD-RSH-CAM relaxation, with a search for lower states, in our DFT code, 4 runs (72 to 73 atoms): 224 to 2,096 s each on 8 vCPUs (AMD EPYC, Intel Xeon).", "DD-RSH-CAM band edges of the host in our DFT code (8 atoms): 25 s on 16 vCPUs (AMD EPYC).", "DD-RSH-CAM relaxation of the host's own cell in our DFT code (8 atoms): 42 s on 8 vCPUs (AMD EPYC).", "DD-RSH-CAM band edges of the host in our DFT code (8 atoms): 39 s on 8 vCPUs (AMD EPYC).", "HSE06 relaxation, with a search for lower states, in our DFT code, 2 runs (73 atoms): 16 to 17 s each on one H100.", "DD-RSH-CAM relaxation, with a search for lower states, in our DFT code, 2 runs (73 atoms): 23 to 27 s each on one H100.", "HSE06 single point of a reference in our DFT code (1 atoms): 15 s on 8 vCPUs (Intel Xeon).", "r²SCAN single point, with a search for lower states, in our DFT code, 2 runs (72 to 73 atoms): 55 to 63 s each on 8 vCPUs (AMD EPYC, AMD EPYC 9755).", "r²SCAN single point of a reference in our DFT code (1 atoms): 6 s on 8 vCPUs (Intel Xeon)."]}